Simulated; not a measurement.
{"formula": "Ba2TiGe2O8", "space_group": "P4bm", "property": "orbital make-up of the electronic states", "method": {"name": "r²SCAN, with Löwdin's projections of the states", "program": "our DFT code", "known_error": "In our tests on 61 crystals, our DFT code and VASP agreed within 0.05 eV on a centre and 1 point on a share nine times in ten, but another choice of orbitals often changes a share by 10 to 60% of itself, and typically moves a centre by 0.1 eV, or by 0.3 for an early metal's d and 0.7 for a metal's p."}, "notes": ["Our DFT code projects the states on free atoms' orbitals, made orthogonal by Löwdin's method, and our own script averages over energy, so counts and shares are approximate.", "A shell's centre is the mean energy of the middle 80% of its filled states, over all its element's atoms, and its marks are the means around their 10% and 90% points. Its count includes its share of the bonds, so a formally empty shell has one too.", "What a shell has below the lowest energy that is counted, as in the 2s bands of N, O and F, is left out, so its count can be short.", "Energies are from the valence-band top, and states are counted down to −12 eV, or −17 for Ba 5p and Ge 4s. A shell may have gaps between its marks, so its centre is a mean and needn't be a level. Weight in a distant band can pull a mark far out, and the centre too.", "The shares of the highest filled and the lowest empty state are means over any states that are degenerate with them. Those within 0.3 eV can differ, since a flatter band nearby can outweigh that state.", "The rest of the states lies in shells that aren't named, such as most elements' outer s, or in no orbital, as between the atoms. Most metals' empty p shells aren't projected on, so their neighbours' counts and shares take in part of that weight.", "The empty d shell of Ba is projected on for the shares, and not for the counts.", "The d shell of Ba is wide enough to take in part of the neighbours' states, so its weight in the filled states can be too high.", "These states are calculated without spin–orbit coupling, which would split Ba 5p.", "The remaining notes are on the crystal's structure and ground state.", "A measured crystal that otherwise matches it is reported with a distortion to a lower symmetry, which the calculated one lacks.", "In a wide-gap oxide of Ti, V, Nb, Ta, Mo or W, the gap in r²SCAN is typically 0 to 15% below the measured edge of absorption, by our tests."], "values": {"filled_shells": {"Ba 5p": {"electrons_per_atom": 5.9, "centre_eV": -10.19, "lower_mark_eV": -10.4, "upper_mark_eV": -9.6}, "Ti 3d": {"electrons_per_atom": 2.0, "centre_eV": -2.15, "lower_mark_eV": -4.2, "upper_mark_eV": -0.7}, "Ge 4s": {"electrons_per_atom": 0.5, "centre_eV": -6.63, "lower_mark_eV": -8.3, "upper_mark_eV": -4.8}, "Ge 4p": {"electrons_per_atom": 1.0, "centre_eV": -3.6, "lower_mark_eV": -5.2, "upper_mark_eV": -1.7}, "O 2p": {"electrons_per_atom": 5.1, "centre_eV": -1.77, "lower_mark_eV": -4.7, "upper_mark_eV": -0.4}}, "shares_within_0.3_eV_of_the_valence_band_top_percent": {"O 2p": 96, "Ba 5d": 1, "the rest": 2}, "shares_within_0.3_eV_of_the_conduction_band_bottom_percent": {"Ti 3d": 81, "O 2p": 10, "Ba 5d": 3, "Ge 4p": 1, "the rest": 5}, "shares_of_the_highest_filled_state_percent": {"O 2p": 97, "Ba 5d": 1, "the rest": 1}, "shares_of_the_lowest_empty_state_percent": {"Ti 3d": 41, "O 2p": 8, "Ba 5d": 7, "Ge 4s": 4, "Ge 4p": 2, "the rest": 38}}, "structure": {"cell": {"a": 8.762, "c": 5.365}, "sites": [["Ba", "4c", 0.172, 0.672, 0], ["Ti", "2a", 0, 0, 0.4425], ["Ge", "4c", 0.3681, 0.8681, 0.4784], ["O", "2a", 0, 0, 0.7568], ["O", "2b", 0.5, 0, 0.3414], ["O", "4c", 0.3729, 0.8729, 0.7972], ["O", "8d", 0.0806, 0.1985, 0.3296]], "relaxed_in": "r²SCAN", "starting_structure": "a measured one from the Crystallography Open Database"}, "ground_state": {"method": "r²SCAN", "program": "our DFT code", "energy_above_hull_meV_per_atom": 9, "magnetic_order": "none"}, "notes_on_the_results": {"notes": ["The highest energy at which Ba 5p holds most of the states is −9.97 eV, and the next band begins 2.35 eV above that.", "The remaining notes are on the crystal's structure and ground state.", "The crystal's relaxation began in space group Cmm2 with 26 atoms in the primitive cell, and ended within 0.03 Å of the higher symmetry of space group P4bm."]}, "run_times": {"this_property": ["Our DFT code, r²SCAN single point with density of states, 2 runs (26 atoms, 45 k-points, 539-point k-mesh for the density of states): 65 to 77 s each on 16 vCPUs (AMD EPYC).", "Of these, the runs added for the analysis of the shells (methods run: r²SCAN) used 17 vCPU-minutes.", "Of these, the runs added for the analysis of the band edges (methods run: r²SCAN) used 21 vCPU-minutes.", "A calculation may also rest on runs that weren't added for it."]}}